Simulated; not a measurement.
{"formula": "HfNb4Ir5", "space_group": "P4/mmm", "property": "electric field gradients and quadrupole couplings", "method": {"name": "r²SCAN", "program": "dft", "known_error": "These runs use's own PAW data, which differ from the ground state's."}, "notes": ["The gradients are for atoms at rest. Vzz is the tensor's principal value of largest size. A coupling is the size of eQVzz/h, for the isotope's tabulated quadrupole moment Q (Stone, IAEA, INDC(NDS)-0833, 2021). A site's number counts its element's sites in the structure's order.", "Spin–orbit coupling is left out, which can move the gradients at and beside Hf and Ir. In our tests it moved some heavy elements' by next to nothing, and Bi's in Bi₂Se₃ by over half."], "caution": "Some of these results are doubtful; see the notes after them.", "structure": {"cell": {"a": 2.905, "c": 19.095}, "sites": [["Hf", "1a", 0, 0, 0], ["Nb", "2g", 0, 0, 0.2004], ["Nb", "2g", 0, 0, 0.4001], ["Ir", "1d", 0.5, 0.5, 0.5], ["Ir", "2h", 0.5, 0.5, 0.1006], ["Ir", "2h", 0.5, 0.5, 0.3001]], "relaxed_in": "r²SCAN", "starting_structure": "a calculated one from the Alexandria database"}, "values": {"sites": {"Hf": {"Vzz_1e21_V_per_m2": -10.3, "asymmetry": 0.0, "isotope": "177Hf", "quadrupole_coupling_size_MHz": 840, "highest_NQR_line_MHz": 180}, "Nb1": {"Vzz_1e21_V_per_m2": 0.0}, "Nb2": {"Vzz_1e21_V_per_m2": null}, "Ir1": {"Vzz_1e21_V_per_m2": 4.37, "asymmetry": 0.0, "Vzz_axis": "along c", "isotope": "191Ir", "quadrupole_coupling_size_MHz": 86.3, "highest_NQR_line_MHz": 43.1}, "Ir2": {"Vzz_1e21_V_per_m2": 8.35, "asymmetry": 0.0, "Vzz_axis": "along c", "isotope": "191Ir", "quadrupole_coupling_size_MHz": 165, "highest_NQR_line_MHz": 82.4}, "Ir3": {"Vzz_1e21_V_per_m2": 3.01, "asymmetry": 0.0, "Vzz_axis": "along c", "isotope": "191Ir", "quadrupole_coupling_size_MHz": 59.4, "highest_NQR_line_MHz": 29.7}}}, "ground_state": {"method": "r²SCAN", "program": "dft", "energy_above_hull_meV_per_atom": 51, "magnetic_order": "none"}, "notes_on_the_results": {"notes": ["In 10²¹ V/m², Vzz comes out as −0.03 (asymmetry 0.00) at Nb2. That isn't given as a value, since it changes much with the k-points.", "At Ir1, a coarser mesh of k-points changes the gradient by 16%.", "At Ir2, a coarser mesh of k-points changes the gradient by 11%.", "At Ir3, a coarser mesh of k-points changes the gradient by 22%.", "By Löwdin's projections in the DFT code, Ir1's d orbitals hold 7.91 electrons, and dxy + dx²−y² − (dxz + dyz)/2 − dz² is −0.03, with z along the axis of Vzz; Ir2's d orbitals hold 7.94 electrons, and dxy + dx²−y² − (dxz + dyz)/2 − dz² is −0.02, with z along the axis of Vzz; Ir3's d orbitals hold 7.91 electrons, and dxy + dx²−y² − (dxz + dyz)/2 − dz² is −0.01, with z along the axis of Vzz. These counts move charge from anions to cations, so they compare only between sites with like neighbours, and to about 0.03 electron. A positive imbalance makes Vzz more positive, but uneven p orbitals, which aren't counted, often outweigh it.", "At Nb1, Vzz is under 0.005 in size, and is counted as zero.", "The gradient at Ir1, Ir2 and Ir3 is less sure than the known error says.", "At Hf, a coarser mesh of k-points may change the gradient by up to a quarter, or by 0.04 × 10²¹ V/m² where it is small."]}, "run_times": {"this_property": ["r²SCAN single point with electric field gradients (10 atoms, 2,352 k-points): 2.5 min on 4 vCPUs (Intel Xeon).", "r²SCAN single point with electric field gradients on a coarser k-mesh as a check (10 atoms, 1,156 k-points): 55 s on 4 vCPUs (Intel Xeon).", "r²SCAN single point (10 atoms, 576 k-points): 33 s on 4 vCPUs (AMD EPYC).", "Together these used 16 vCPU-minutes."]}}